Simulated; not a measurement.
{"formula": "Bi2Te3", "space_group": "R-3m", "property": "a dopant's or impurity's charge states, levels and formation energy", "of": {"defect": "Gd on Bi's site"}, "series": ["Guests on Bi's site in Bi2Te3 (R-3m)", "Gd on Bi's site in different crystals"], "results": {"r²SCAN+rVV10": {"method": {"name": "r²SCAN+rVV10 supercell at one k-point, searched from several starting structures in PBEsol, corrected for its size, and set against HSE06's band edges, with the energies of the states that are stable or nearly so from a larger supercell of 95 atoms at four k-points, with the 4f electrons of Gd held in the core, as many as Gd³⁺ has", "program": "VASP 6.6.1 for the supercells and the alignment of the band edges, and our DFT code for the host's permittivities, gap in HSE06 and competing phases, with our own scripts for the search, the relaxations and the size correction", "known_error": "As it's run here, against 16 measured levels of s and p elements on a site (12 in Si or Ge), this method was 0.09 eV off on average, or 7% of the gap (34% at worst), where guessing mid-gap is 31% off. That passed our mark. It gave no value for 2 more. For impurities of all sorts it missed our pass mark in Ge, since it lacked over a fifth of the levels and it often mistook the change from one guest to another: 29 levels were 24% of the gap off on average, and mostly too high. The tests of the method as it's run here weren't blind: the calculation, and our rules for which values count, were refined after results on those cases had been seen, though nothing was fitted to them. Any level at which the 4f shell of Gd gains or loses an electron is missing, and so is any charge that needs one. Formation energies were checked only for 8 interstitial 3d metals in Si, and were 0.43 eV (16%) from measured ones on average, and mostly too low.", "formation_energies": "They are VASP's, all raised by 0.01 eV, which is our DFT code's difference from it on single points at a charge of 0, each with its own elements. That is because VASP's PAW files here are lighter."}, "values": {"host_band_gap_in_HSE06_eV": 0.84, "stable_charges": [0], "transition_levels": [], "formation_energy_with_fermi_level_at_valence_band_top_eV": {"0": 0.23}, "formation_energy_with_fermi_level_in_mid_gap_eV": 0.23, "growth_for_these_energies": {"favours_the_defect": "most", "chemical_potentials_from_elements_at_0_K_eV": {"Gd": -3.52, "Bi": 0.0}, "in_equilibrium_with": ["solid Gd₂Te₃ from the Materials Project"]}}, "bader_charges": {"method": "Bader's partition of r²SCAN+rVV10's density in our DFT code, on VASP's structures and spins, in units of e. They are usually much smaller than formal charges.", "by_the_cell's_charge": {"0": {"guest": 1.75, "atom_that_it_replaces": 0.75, "nearest_neighbours": [{"element": "Te", "count": 6, "mean_charge": -0.72, "in_the_perfect_crystal": -0.54}]}}}, "second_code": {"method": "Our DFT code repeated the stable states in r²SCAN+rVV10 as single points on VASP's structures and spins, with its own PAW files and its own energies of the elements. It then searched each for a lower electronic state, with the spin free and the atoms held. The structures, the band edges, any change in a larger supercell and any hydrogen-like estimate are taken from the first calculation, so those aren't checked.", "formation_energy_from_the_elements_in_mid_gap": {"VASP_eV": -3.3, "dft_eV": -3.29, "difference_as_percent": 0.4}, "search_by_charge": {"0": "It found no state more than 0.05 eV lower."}}}, "HSE06": {"method": {"name": "HSE06 supercell at one k-point, with the atoms relaxed from where r²SCAN+rVV10 left them after a search in PBEsol, and corrected for its size, with r²SCAN+rVV10's changes of energy in a larger supercell of 95 atoms at four k-points, with the 4f electrons of Gd held in the core, as many as Gd³⁺ has", "program": "Our DFT code, after the semilocal runs in VASP 6.6.1, with our own scripts for the search, the relaxations and the size correction", "known_error": "As it's run here, against 18 measured levels of s and p elements on a site (13 in Si or Ge), this method was 0.08 eV off on average, or 9% of the gap (36% at worst), and mostly too high, where guessing mid-gap is 32% off. That passed our mark. For impurities of all sorts it missed our pass mark in Ge, since it lacked over a fifth of the levels and it often mistook the change from one guest to another: 30 levels were 24% of the gap off on average, and mostly too high. The tests of the method as it's run here weren't blind: the calculation, and our rules for which values count, were refined after results on those cases had been seen, though nothing was fitted to them. Any level at which the 4f shell of Gd gains or loses an electron is missing, and so is any charge that needs one."}, "values": {"host_band_gap_eV": 0.86, "stable_charges": [0], "transition_levels": []}}, "DD-RSH-CAM": {"method": {"name": "DD-RSH-CAM supercell at one k-point, with the atoms relaxed from where r²SCAN+rVV10 left them after a search in PBEsol, and corrected for its size, with r²SCAN+rVV10's changes of energy in a larger supercell of 95 atoms at four k-points, with the 4f electrons of Gd held in the core, as many as Gd³⁺ has", "program": "Our DFT code, after the semilocal runs in VASP 6.6.1, with our own scripts for the search, the relaxations and the size correction", "known_error": "As it's run here, against 16 measured levels of s and p elements on a site (13 in Si or Ge), this method was 0.10 eV off on average, or 10% of the gap (42% at worst), and mostly too high, where guessing mid-gap is 31% off. That passed our mark. It gave no value for 2 more. For impurities of all sorts it missed our pass mark in Ge, since it lacked over a fifth of the levels and it often mistook the change from one guest to another: 30 levels were 23% of the gap off on average, and mostly too high. The tests of the method as it's run here weren't blind: the calculation, and our rules for which values count, were refined after results on those cases had been seen, though nothing was fitted to them. Any level at which the 4f shell of Gd gains or loses an electron is missing, and so is any charge that needs one."}, "values": {"host_band_gap_eV": 0.7, "stable_charges": [0], "transition_levels": []}}}, "formation_energy_from_the_elements_in_mid_gap": {"about": "The guest comes from its element at 0 K, and any atom that it replaces returns to its own, so no compound limits their chemical potentials. The Fermi level is in the middle of HSE06's gap, and each method has its own lowest charge there. The elements have r²SCAN's structures and magnetic orders in each method, but for weak moments and moves worth under 0.05 eV, and any change that r²SCAN found in a larger supercell is added in each. Unless it's noted otherwise, the r²SCAN and rev-vdW-DF2 values are VASP's, shifted by our DFT code's difference from it on single points in r²SCAN. The HSE06 value comes from the same code and supercells as its levels, with no dispersion forces. The rev-vdW-DF2 value comes from single points in VASP on r²SCAN's structures and spins, at each charge within 0.5 eV of the lowest in r²SCAN. HSE06's and rev-vdW-DF2's formation energies haven't been checked against measurements. The 4f electrons of Gd are held in the core, in the metal too, which may move all these values alike by some tenths of an eV.", "r²SCAN+rVV10": {"program": "VASP, shifted towards our DFT code", "charge": 0, "energy_eV": -3.29}, "HSE06": {"program": "our DFT code", "charge": 0, "energy_eV": -3.42, "by_charge_with_fermi_level_at_valence_band_top_eV": {"0": -3.42}}, "rev-vdW-DF2": {"program": "VASP, shifted towards our DFT code", "charge": 0, "energy_eV": -2.69}, "agreement": {"on_the_sign": "they agree", "spread_eV": 0.73, "spread_as_percent_of_the_mean_size": 23}}, "explaining_quantities": {"about": "These are for the first supercell, and the charges that came out stable, except those whose energy is only an estimate. Each functional relaxes from the last one's structure, and stops once it's predicted to gain under 8 meV more (16 in r²SCAN, after its first step), so distances may be a few hundredths of an Å off its own minimum, or still the last one's. One k-point can split bonds that should be equal, by as much as 6% for a soft centre in a narrow gap, and so a splitting of that size doesn't show a real distortion. A guest's move off its site may be false too. Orbitals are Kohn–Sham ones at the supercell's one k-point, which misses the band edges, and count from that functional's own valence-band top with no correction for the cell's charge, so they aren't transition levels. The nearest atoms needn't all be bonded.", "host_band_edges_on_r²SCAN+rVV10's_structure_with_the_mean_potentials_aligned": {"r²SCAN+rVV10": {"valence_band_top_eV": 0.0, "conduction_band_bottom_eV": 0.66}, "HSE06": {"valence_band_top_eV": -0.18, "conduction_band_bottom_eV": 0.66}}, "host_static_permittivity_in_r²SCAN_principal_values": [23.5, 102.9, 102.9], "r²SCAN+rVV10": {"moments_and_shares": "within VASP's atomic spheres", "nearest_atoms_of_the_replaced_atom_Å": {"Te": [3.05, 3.08, 3.11, 3.25, 3.27, 3.28]}, "by_charge": {"0": {"nearest_atoms_Å": {"Te": [3.12, 3.12, 3.12, 3.14, 3.14, 3.15]}, "guest_off_its_site_Å": 0.14, "largest_move_of_a_host_atom_Å": 0.1, "the_cell's_moment_μB": 0, "highest_filled_orbital": {"eV": -0.31, "percent_on_the_guest": 1}, "lowest_empty_orbital": {"eV": 1.17, "percent_on_the_guest": 2}}}}, "HSE06": {"moments_and_shares": "Hirshfeld's and Voronoi's, in our DFT code", "nearest_atoms_of_the_replaced_atom_Å": {"Te": [3.05, 3.07, 3.09, 3.25, 3.27, 3.27]}, "by_charge": {"0": {"nearest_atoms_Å": {"Te": [3.12, 3.12, 3.14, 3.14, 3.14, 3.15]}, "guest_off_its_site_Å": 0.15, "largest_move_of_a_host_atom_Å": 0.1, "the_cell's_moment_μB": 0, "highest_filled_orbital": {"eV": -0.31, "percent_on_the_guest": 1}, "lowest_empty_orbital": {"eV": 1.46, "percent_on_the_guest": 1}}}}, "DD-RSH-CAM": {"moments_and_shares": "Hirshfeld's and Voronoi's, in our DFT code", "nearest_atoms_of_the_replaced_atom_Å": {"Te": [3.05, 3.08, 3.11, 3.25, 3.27, 3.28]}, "by_charge": {"0": {"nearest_atoms_Å": {"Te": [3.12, 3.12, 3.14, 3.15, 3.15, 3.16]}, "guest_off_its_site_Å": 0.15, "largest_move_of_a_host_atom_Å": 0.11, "the_cell's_moment_μB": 0, "highest_filled_orbital": {"eV": -0.34, "percent_on_the_guest": 1}, "lowest_empty_orbital": {"eV": 1.27, "percent_on_the_guest": 1}}}}}, "structure": {"host": {"relaxed_in": "r²SCAN+rVV10", "relaxed_by": "our DFT code", "cell": {"a": 4.395, "c": 31.38}, "sites": [["Bi", "6c", 0, 0, 0.3984], ["Te", "3a", 0, 0, 0], ["Te", "6c", 0, 0, 0.2137]], "starting_structure": "a measured one from the Crystallography Open Database"}, "defect_in_r²SCAN+rVV10": {"supercell_vectors_Å": [[-10.987, 3.806, 0.0], [-2.197, 6.344, -10.46], [-2.197, -8.881, -10.46]], "the_16_nearest_atoms_from_the_guest_by_charge_Å": {"0": [["Te", 2.16, -1.3, 1.83], ["Te", -2.19, -1.3, 1.8], ["Te", 0.0, 2.48, 1.91], ["Te", -0.03, -2.49, -1.91], ["Te", -2.16, 1.26, -1.91], ["Te", 2.18, 1.3, -1.87], ["Bi", 2.18, 3.79, 0.2], ["Bi", -2.18, 3.79, 0.19], ["Bi", -4.38, -0.01, 0.13], ["Bi", 4.39, -0.02, 0.16], ["Bi", 2.2, -3.81, 0.13], ["Bi", -2.21, -3.82, 0.14], ["Bi", 2.21, -1.27, -3.99], ["Bi", -2.19, -1.25, -4.01], ["Bi", 0.0, 2.57, -3.98], ["Te", 0.02, -2.48, 4.73]]}}}, "notes": {"on all the methods": ["Charges from +2 to −2 were calculated, in a supercell of 50 atoms whose images lie 11.6 Å apart. There, at one mean-value k-point, away from Γ, VASP relaxed 37 defect structures with PBEsol, and then, with r²SCAN+rVV10, the best at each charge that the defect held. A relaxation stops, often at its first step in the second functional, once it is predicted to gain under 4 meV more in the first or 8 meV in the second (16 after its first step), and that gain is counted. One that runs out of steps may have up to 50 meV left. The size correction (after Kumagai and Oba) uses a static permittivity of 23 to 103 by axis. Of the structures in PBEsol, 4 began from random distortions, at a charge of 0. Where PBEsol left other forms near the best there, the lowest few were relaxed in r²SCAN+rVV10 too. That stage found no clearly lower state that is counted.", "The 4f electrons of Gd are held in the core, so any band edge, level or trapping that they would bring is left out.", "An electron that might trap itself beside it wasn't sought.", "Only the nearest neighbours are listed, so longer bonds may be left out.", "Every value leaves out spin–orbit coupling, which in r²SCAN+rVV10 narrows the host's gap by 0.60 eV (88%).", "The host was relaxed with its symmetry kept. On a coarser k-mesh that both codes took, VASP's gap with the supercell's PAW files differs from our DFT code's in HSE06 by −0.060 eV (−7.1%), and in DD-RSH-CAM by −0.023 eV (−3.4%). The conduction-band bottom is set by our DFT code's gap, so depths below it from VASP's cells would change by as much against VASP's own.", "DD-RSH-CAM's share of exact exchange comes from the electronic permittivity in r²SCAN, and wasn't made self-consistent. Fitted to the screening in the random-phase approximation on r²SCAN's bands, its inverse range is 1.16 Å⁻¹.", "Spin–orbit coupling closes the host's gap in r²SCAN, or nearly does, and may invert its bands, so that gap's change may understate how far the edges move.", "The search can still miss a lower structure. In 91 settled defects of a random sample, twelve further random starting structures at each charge that they held lowered the least energy at some Fermi level by over 0.1 eV in 11, in r²SCAN's first supercell. The median of those falls was 0.4 eV (17% of the gap), and the largest 1.9 eV. Counting unstable charges too, 27 of 424 states fell by over 0.1 eV. This record's values include no such further random structures.", "To scale any error here, 0.1 eV is 12% of this crystal's gap in HSE06. The tests and other runs of ours that the methods' notes cite mostly used earlier builds of the programs."], "on r²SCAN+rVV10": ["Aligned by the mean electrostatic potential, HSE06's valence-band top lies 0.18 eV below r²SCAN+rVV10's, and its conduction-band bottom level with r²SCAN+rVV10's, whose gap is 0.66 eV with the supercell's settings. Unless it is said below, a deep level stays put while those edges move, so its depth changes by that edge's shift.", "With r²SCAN+rVV10, VASP also relaxed the states that are stable or nearly so in a larger supercell, of 95 atoms whose images lie 15.2 Å apart, and corrected them likewise. That changed their energies by −0.24 eV at 0. In that cell they and the perfect crystal were last relaxed with four k-points in place of one, which by itself changed their energies by up to 0.21 eV. The results include those changes, while the structures are the first cell's. Any other charge takes the change of the nearest one that was repeated. Counting from the valence-band top, the first cell alone gave no level in the gap. A still larger cell might move the formation energy by up to as much again, either way.", "The defect is neutral at every Fermi level, with no level in the gap. No positive state was found to be stable in the gap (though the crossing (+2/0) lies only 0.45 eV inside the valence band).", "At a charge of 0, it has 6 Te at 3.12 to 3.15 Å, where Bi had 6 Te at 3.06 to 3.26 Å.", "The chemical potentials rest on energies at 0 K in r²SCAN+rVV10, by our DFT code, of the elements, the host and any competing phases, each relaxed within its symmetry and searched for lower magnetic states in small cells. Those phases were picked from lists of known and predicted crystals by earlier calculations and learned potentials' estimates, so one may have been missed. Unmeasured cells that seem to be only the host with a little of the guest weren't counted.", "The formation energy depends only on the difference between the two chemical potentials, and other pairs may give the same.", "In our DFT code's runs too the 4f electrons of Gd were held in the core, which can put a potential that is counted from the metal some tenths of an eV off."], "on HSE06": ["Our DFT code then relaxed the perfect cell and two of the defect's structures in HSE06, on the same lattice but without dispersion forces. The perfect cell's atoms moved by up to 0.03 Å, which gained 0.03 eV, and the defect's structures were given the same moves beforehand. The valence-band top and the gap of 0.86 eV are HSE06's by our DFT code for the crystal's own cell, whose atoms were relaxed likewise, but on a k-mesh and with its symmetry kept. That widened the gap by 0.02 eV.", "At each structure's end our DFT code searched for a lower electronic state, with the net spin free. The atoms were held in that search, so it can miss a state that is lower only once they have moved. For the states that count it found none more than 0.03 eV lower.", "With r²SCAN+rVV10, VASP also relaxed the states that are stable or nearly so in a larger supercell, of 95 atoms whose images lie 15.2 Å apart, and corrected them likewise. That changed their energies by −0.24 eV at 0. In that cell they and the perfect crystal were last relaxed with four k-points in place of one, which by itself changed their energies by up to 0.21 eV. HSE06 wasn't run in that cell, and its energies at those charges are given the same changes. Any other charge takes the change of the nearest one that was repeated.", "The defect is neutral at every Fermi level, with no level found in the gap. No positive state was found to be stable in the gap (though the crossing (+2/0) lies only 0.35 eV inside the valence band). No negative state was found to be stable in the gap.", "Counting from the valence-band top, the study from r²SCAN+rVV10's energies, in HSE06's gap of 0.84 eV on r²SCAN's structure, has no level in the gap.", "At a charge of 0, it has 6 Te at 3.12 to 3.15 Å, where Bi had 6 Te at 3.05 to 3.25 Å.", "At a charge of +2 it can rearrange, but the best such structure that was found misses being stable by 0.71 eV where it comes nearest: it has 6 Te at 3.02 to 3.18 Å, where Bi had 6 Te at 3.05 to 3.25 Å, and lies 0.5 Å off the site, and 2 Te atoms have moved 0.8 Å off their sites, and two Te have formed a bond of 2.78 Å.", "The defect's own relaxation in HSE06 gained 0.03 eV at +2 and 0.01 eV at 0."], "on DD-RSH-CAM": ["Our DFT code then relaxed the perfect cell and two of the defect's structures in DD-RSH-CAM, on the same lattice but without dispersion forces. The perfect cell's atoms hardly moved. The valence-band top and the gap of 0.70 eV are DD-RSH-CAM's by our DFT code for the crystal's own cell, whose atoms were relaxed likewise, but on a k-mesh and with its symmetry kept. That hardly changed the gap. DD-RSH-CAM's share of exact exchange falls from 100% at short range to 4% at long range, which is the inverse of the crystal's electronic permittivity, and is half way between at 0.4 Å.", "At each structure's end our DFT code searched for a lower electronic state, with the net spin free. The atoms were held in that search, so it can miss a state that is lower only once they have moved. For the states that count it found none more than 0.03 eV lower.", "With r²SCAN+rVV10, VASP also relaxed the states that are stable or nearly so in a larger supercell, of 95 atoms whose images lie 15.2 Å apart, and corrected them likewise. That changed their energies by −0.24 eV at 0. In that cell they and the perfect crystal were last relaxed with four k-points in place of one, which by itself changed their energies by up to 0.21 eV. DD-RSH-CAM wasn't run in that cell, and its energies at those charges are given the same changes. Any other charge takes the change of the nearest one that was repeated.", "The defect is neutral at every Fermi level, with no level found in the gap. No positive state was found to be stable in the gap. No negative state was found to be stable in the gap.", "Counting from the valence-band top, the study from r²SCAN+rVV10's energies, in HSE06's gap of 0.8 eV, has no level in the gap.", "At a charge of 0, it has 6 Te at 3.12 to 3.16 Å, where Bi had 6 Te at 3.06 to 3.26 Å.", "The defect's own relaxation in DD-RSH-CAM gained 0.01 eV at +2 and 0.01 eV at 0."]}, "run_times": ["HSE06 single point, with a search for lower states, in our DFT code (50 atoms): 909 s on 8 vCPUs (Intel Xeon).", "HSE06 relaxation, with a search for lower states, in our DFT code, 3 runs (50 atoms): 441 to 1,812 s each on 8 vCPUs (AMD EPYC, Intel Xeon).", "HSE06 band edges of the host in our DFT code, 2 runs (5 atoms): 11 to 25 s each on 16 vCPUs (AMD EPYC, Intel Xeon).", "HSE06 relaxation of the host's own cell in our DFT code (5 atoms): 56 s on 8 vCPUs (Intel Xeon).", "DD-RSH-CAM single point, with a search for lower states, in our DFT code (50 atoms): 632 s on 8 vCPUs (AMD EPYC).", "DD-RSH-CAM relaxation, with a search for lower states, in our DFT code, 3 runs (50 atoms): 433 to 1,534 s each on 8 vCPUs (AMD EPYC, Intel Xeon).", "DD-RSH-CAM band edges of the host in our DFT code (5 atoms): 15 s on 16 vCPUs (AMD EPYC).", "DD-RSH-CAM relaxation of the host's own cell in our DFT code (5 atoms): 15 s on 8 vCPUs (AMD EPYC).", "HSE06 single point of a reference in our DFT code, 2 runs (2 atoms): 19 to 33 s each on 8 vCPUs (AMD EPYC).", "r²SCAN+rVV10 single point, with a search for lower states, in our DFT code, 2 runs (50 atoms): 59 to 240 s each on 8 vCPUs (AMD EPYC, Intel Xeon).", "r²SCAN+rVV10 single point of a reference in our DFT code, 2 runs (2 atoms): 4 to 6 s each on 8 vCPUs (AMD EPYC)."]}